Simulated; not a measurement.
{"formula": "CsRbCdPb", "space_group": "P2_1/m", "property": "refractive index and optical absorption", "method": {"name": "r²SCAN with spin–orbit coupling, by independent particles, with the shift that would give HSE06's gap without the coupling, and without excitons, local fields or phonons", "program": "dft", "known_error": "In our tests it missed 15 measured gaps of compounds of Tl, Pb or Bi by 0.4 eV on average, mostly too low, and eight refractive indices were 4% too high."}, "notes": ["Each transition is smeared by 0.1 eV, which limits how well an onset is placed.", "The remaining notes are on the crystal's structure and ground state.", "Without spin–orbit coupling, the gap in r²SCAN of a compound of Pb, Bi or Po can be far wider than the real one, as it is in PbTe and Bi₂Te₃."], "values": {"refractive_index_at_long_wavelengths": 3.4, "electronic_permittivity": 11.5, "refractive_index_at_589_nm": 3.22, "refractive_index_at_589_nm_by_polarisation": {"along b": 3.43, "at 47° from a": 3.7, "at 30° from c": 2.47}, "birefringence_at_long_wavelengths": 0.724, "birefringence_at_589_nm": 1.236, "abbe_number": null, "onset_of_direct_absorption_at_1_per_μm_eV": 0.76, "onset_above_band_gap_eV": 0.27, "onset_of_direct_absorption_at_10_per_μm_eV": 1.33, "direct_absorption_at_589_nm_per_μm": 61, "efficiency_of_an_ideal_solar_cell_0.5_μm_thick_by_direct_absorption_percent": 12.4}, "structure": {"cell": {"a": 7.163, "b": 6.908, "c": 7.682, "beta": 106.96}, "sites": [["Cs", "2e", 0.4607, 0.25, 0.8231], ["Rb", "2e", 0.8098, 0.25, 0.495], ["Cd", "2a", 0, 0, 0], ["Pb", "2e", 0.2375, 0.25, 0.2692]], "relaxed_in": "r²SCAN", "starting_structure": "a calculated one from the Open Quantum Materials Database"}, "ground_state": {"method": "r²SCAN", "program": "dft", "energy_above_hull_meV_per_atom": 0, "magnetic_order": "none"}, "notes_on_the_results": {"notes": ["Every transition is moved up by 0.16 eV, which without the coupling would make the least direct gap 0.59 eV, as in HSE06. The coupling widens r²SCAN's least direct gap by 0.10 eV, to 0.53 eV, which the shift makes 0.70 eV. It narrows r²SCAN's band gap by 0.04 eV, and the same change turns the 0.54 eV in HSE06 into 0.50 eV.", "Some polarisation reaches 1 per μm at 0.70 eV, and at 0.99 eV all of them do, a spread of 0.30 eV. The first polarisation lies at 25° from c and the last at 35° from a, 83° apart.", "Up to 8 eV, the mean ε₂, smoothed by 0.1 eV, has peaks of 19 at 2.0 eV and 4.8 at 4.2 eV.", "Light of 589 nm lies above the direct gap, so the index there is the real part of a complex one, which we haven't tested and which can change fast with the wavelength. The mean index doesn't rise from 656 nm to 486, where it is 4.03 and 2.24, so it has no Abbe number.", "Sunlight (AM1.5G) offers 66.8 mA/cm² above the band gap of 0.50 eV, of which a film 500 nm thick on a mirror, with no reflection at its front, absorbs 57.1 by direct transitions. With only the radiative loss of a perfect absorber with that gap, a film's efficiency would be 12.4%.", "Without the coupling, by the same functional and shift, absorption would reach 1 per μm at 0.77 eV, which is 0.23 eV above its band gap of 0.54 eV; the spread between polarisations would be 0.65 eV; at 589 nm the absorption would be 66 per μm and the index 3.73; a film's efficiency would be 14.3%.", "The onsets share the error of HSE06's gap. In our tests on 27 semiconductors to which it gave under 1 eV, HSE06 missed the measured gap by 0.2 eV on average."]}, "run_times": {"this_property": ["r²SCAN single point, 2 runs (8 atoms): 11 s (24 k-points) and 27 s (120 k-points) on 4 vCPUs (Intel Xeon).", "HSE06 single point with band energies (8 atoms, 40 k-points, bands at 5 k-points): 39 s on 16 vCPUs (Intel Xeon).", "r²SCAN+SOC single point with band energies (8 atoms, 40 k-points, with a search for the band edges over many further k-points): 8 s on 16 vCPUs (AMD EPYC).", "r²SCAN+SOC ground state and band symmetries (8 atoms, 4×4×4 k-mesh): 1.8 min on 16 vCPUs (Intel Xeon).", "r²SCAN+SOC single point with independent-particle optics (8 atoms, 96 k-points, 768-point k-mesh for the optics, 224 bands): 7.4 min on 16 vCPUs (Intel Xeon).", "r²SCAN single point with independent-particle optics (8 atoms, 96 k-points, 768-point k-mesh for the optics, 112 bands): 24 s on 16 vCPUs (AMD EPYC).", "r²SCAN single point with independent-particle optics (8 atoms, 90 k-points, 112 bands, k·p interpolation between the k-points): 1.9 min on 4 vCPUs (Intel Xeon).", "Together these used 2.9 vCPU-hours."]}}